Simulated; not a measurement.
{"series": "Pb in Ge", "what_changes": "the dopant's concentration, and with it the shape of its ordered array", "about": "These values are gathered from the members' own records, and the series may have further members that aren't given here. A pair of members is compared in the methods that have both. The methods disagree on it if two put it in opposite orders, each by more than any stated margin, and it's otherwise too close to tell if one is within that margin. Signs are counted likewise. A percentage is null where the mean size is within the margin. Agreement between methods doesn't show that they're right.", "quantities": [{"quantity": "free electrons for each dopant, with holes negative", "methods_and_checks": ["Plane-wave PAW calculations in VASP 6.6.1 (our patched build) of ordered supercells with the undoped lattice, on r²SCAN's structures (with rVV10 in a layered host), with no spin–orbit coupling. Our own script unfolds their bands onto the host's."], "members": [{"member": "0.781% of the Ge sites (3.4×10²⁰ cm⁻³)", "note": "In HSE06, r²SCAN and TASK other states lie between the host's edges, so the cell's own gap is narrower. In HSE06, r²SCAN and TASK the undoped host has a valley further into the gap than the edge that is followed.", "HSE06": 0.0, "r²SCAN": 0.0, "TASK": 0.0, "LAK": 0.0}, {"member": "1.56% of the Ge sites (6.8×10²⁰ cm⁻³)", "note": "In HSE06, r²SCAN and TASK other states lie between the host's edges, so the cell's own gap is narrower. In HSE06, r²SCAN and TASK the undoped host has a valley further into the gap than the edge that is followed.", "HSE06": 0.0, "r²SCAN": 0.0, "TASK": 0.0, "LAK": 0.0}, {"member": "3.12% of the Ge sites (1.4×10²¹ cm⁻³)", "note": "In r²SCAN and TASK other states lie between the host's edges, so the cell's own gap is narrower. In HSE06, r²SCAN and TASK the undoped host has a valley further into the gap than the edge that is followed.", "HSE06": 0.0, "r²SCAN": 0.0, "TASK": 0.0, "LAK": 0.0}], "agreement": {"margin": 0.15, "all methods": {"on_each_member's_sign": {"agree": 0, "disagree": 0, "too_close_to_tell": 3}, "on_each_pair's_order": {"agree": 0, "disagree": 0, "too_close_to_tell": 3}}, "r²SCAN against HSE06": {"on_each_member's_sign": {"agree": 0, "disagree": 0, "too_close_to_tell": 3}, "on_each_pair's_order": {"agree": 0, "disagree": 0, "too_close_to_tell": 3}, "mean_difference": 0.0, "mean_absolute_difference_as_percent_of_the_mean_size": null, "mean_absolute_difference_in_changes_between_members_as_percent_of_their_mean_size": null}, "TASK against HSE06": {"on_each_member's_sign": {"agree": 0, "disagree": 0, "too_close_to_tell": 3}, "on_each_pair's_order": {"agree": 0, "disagree": 0, "too_close_to_tell": 3}, "mean_difference": 0.0, "mean_absolute_difference_as_percent_of_the_mean_size": null, "mean_absolute_difference_in_changes_between_members_as_percent_of_their_mean_size": null}, "LAK against HSE06": {"on_each_member's_sign": {"agree": 0, "disagree": 0, "too_close_to_tell": 3}, "on_each_pair's_order": {"agree": 0, "disagree": 0, "too_close_to_tell": 3}, "mean_difference": 0.0, "mean_absolute_difference_as_percent_of_the_mean_size": null, "mean_absolute_difference_in_changes_between_members_as_percent_of_their_mean_size": null}}}, {"quantity": "the gap between the cell's own filled and empty bands, at the undoped lattice, in eV", "methods_and_checks": ["Plane-wave PAW calculations in VASP 6.6.1 (our patched build) of ordered supercells with the undoped lattice, on r²SCAN's structures (with rVV10 in a layered host), with no spin–orbit coupling. Our own script unfolds their bands onto the host's. It's over the k-points that were run, and counts the dopant's own bands. It's negative where they overlap, and isn't given where the carriers are clearly free or a band is partly filled."], "members": [{"member": "0.781% of the Ge sites (3.4×10²⁰ cm⁻³)", "note": "In HSE06, r²SCAN and TASK other states lie between the host's edges, so the cell's own gap is narrower. In HSE06, r²SCAN and TASK the undoped host has a valley further into the gap than the edge that is followed.", "HSE06": 0.664, "r²SCAN": 0.359, "TASK": 0.679, "LAK": 0.717}, {"member": "1.56% of the Ge sites (6.8×10²⁰ cm⁻³)", "note": "In HSE06, r²SCAN and TASK other states lie between the host's edges, so the cell's own gap is narrower. In HSE06, r²SCAN and TASK the undoped host has a valley further into the gap than the edge that is followed.", "HSE06": 0.627, "r²SCAN": 0.328, "TASK": 0.645, "LAK": 0.681}, {"member": "3.12% of the Ge sites (1.4×10²¹ cm⁻³)", "note": "In r²SCAN and TASK other states lie between the host's edges, so the cell's own gap is narrower. In HSE06, r²SCAN and TASK the undoped host has a valley further into the gap than the edge that is followed.", "HSE06": 0.624, "r²SCAN": 0.325, "TASK": 0.633, "LAK": 0.653}], "agreement": {"margin": 0.01, "all methods": {"on_each_member's_sign": {"agree": 3, "disagree": 0}, "on_each_pair's_order": {"agree": 2, "disagree": 0, "too_close_to_tell": 1}}, "r²SCAN against HSE06": {"on_each_member's_sign": {"agree": 3, "disagree": 0}, "on_each_pair's_order": {"agree": 2, "disagree": 0, "too_close_to_tell": 1}, "mean_difference": -0.301, "mean_absolute_difference_as_percent_of_the_mean_size": 47.2, "mean_absolute_difference_in_changes_between_members_as_percent_of_their_mean_size": 15.0}, "TASK against HSE06": {"on_each_member's_sign": {"agree": 3, "disagree": 0}, "on_each_pair's_order": {"agree": 2, "disagree": 0, "too_close_to_tell": 1}, "mean_difference": 0.014, "mean_absolute_difference_as_percent_of_the_mean_size": 2.2, "mean_absolute_difference_in_changes_between_members_as_percent_of_their_mean_size": 22.5}, "LAK against HSE06": {"on_each_member's_sign": {"agree": 3, "disagree": 0}, "on_each_pair's_order": {"agree": 2, "disagree": 0, "too_close_to_tell": 1}, "mean_difference": 0.0453, "mean_absolute_difference_as_percent_of_the_mean_size": 7.1, "mean_absolute_difference_in_changes_between_members_as_percent_of_their_mean_size": 62.5}}}, {"quantity": "the change in the gap between the host's band edges, at the undoped lattice, in eV", "methods_and_checks": ["Plane-wave PAW calculations in VASP 6.6.1 (our patched build) of ordered supercells with the undoped lattice, on r²SCAN's structures (with rVV10 in a layered host), with no spin–orbit coupling. Our own script unfolds their bands onto the host's. None of these functionals has the carriers' dynamical screening, which narrows a real doped crystal's gap, and only the hybrid has part of their exchange. The gap's narrowing by carriers missed our check: for Si in β-Ga₂O₃ and Zn in GaAs, HSE06 gave only about 12% of that inferred from measurements, and the meta-GGAs about 5%. It missed our check on the differences between one host's dopants. The array's shape matters. For 147 dopants in two shapes of cell, scaled to one concentration, r²SCAN's change of gap differed by a median of 0.012 eV (28% of it), and for one in ten by over 0.04 eV, or more than its own size. The edges are the host's own, at Γ and at L, and each is the mean of any states that the dopant splits, at one k-point of the cell. Its own states, a split-off one or another valley may lie further into the gap."], "members": [{"member": "0.781% of the Ge sites (3.4×10²⁰ cm⁻³)", "note": "In HSE06, r²SCAN and TASK other states lie between the host's edges, so the cell's own gap is narrower. In HSE06, r²SCAN and TASK the undoped host has a valley further into the gap than the edge that is followed.", "HSE06": -0.021, "r²SCAN": -0.021, "TASK": -0.026, "LAK": -0.027}, {"member": "1.56% of the Ge sites (6.8×10²⁰ cm⁻³)", "note": "In HSE06, r²SCAN and TASK other states lie between the host's edges, so the cell's own gap is narrower. In HSE06, r²SCAN and TASK the undoped host has a valley further into the gap than the edge that is followed.", "HSE06": -0.037, "r²SCAN": -0.037, "TASK": -0.047, "LAK": -0.047}, {"member": "3.12% of the Ge sites (1.4×10²¹ cm⁻³)", "note": "In r²SCAN and TASK other states lie between the host's edges, so the cell's own gap is narrower. In HSE06, r²SCAN and TASK the undoped host has a valley further into the gap than the edge that is followed.", "HSE06": -0.073, "r²SCAN": -0.073, "TASK": -0.094, "LAK": -0.093}], "agreement": {"margin": 0.01, "all methods": {"on_each_member's_sign": {"agree": 3, "disagree": 0}, "on_each_pair's_order": {"agree": 3, "disagree": 0}}, "r²SCAN against HSE06": {"on_each_member's_sign": {"agree": 3, "disagree": 0}, "on_each_pair's_order": {"agree": 3, "disagree": 0}, "mean_difference": 0.0, "mean_absolute_difference_as_percent_of_the_mean_size": 0.0, "mean_absolute_difference_in_changes_between_members_as_percent_of_their_mean_size": 0.0}, "TASK against HSE06": {"on_each_member's_sign": {"agree": 3, "disagree": 0}, "on_each_pair's_order": {"agree": 3, "disagree": 0}, "mean_difference": -0.012, "mean_absolute_difference_as_percent_of_the_mean_size": 27.5, "mean_absolute_difference_in_changes_between_members_as_percent_of_their_mean_size": 30.8}, "LAK against HSE06": {"on_each_member's_sign": {"agree": 3, "disagree": 0}, "on_each_pair's_order": {"agree": 3, "disagree": 0}, "mean_difference": -0.012, "mean_absolute_difference_as_percent_of_the_mean_size": 27.5, "mean_absolute_difference_in_changes_between_members_as_percent_of_their_mean_size": 26.9}}}, {"quantity": "the change in the gap once the lattice is free, in eV", "methods_and_checks": ["Plane-wave PAW calculations in VASP 6.6.1 (our patched build) of ordered supercells with the undoped lattice, on r²SCAN's structures (with rVV10 in a layered host), with no spin–orbit coupling. Our own script unfolds their bands onto the host's. None of these functionals has the carriers' dynamical screening, which narrows a real doped crystal's gap, and only the hybrid has part of their exchange. The gap's narrowing by carriers missed our check: for Si in β-Ga₂O₃ and Zn in GaAs, HSE06 gave only about 12% of that inferred from measurements, and the meta-GGAs about 5%. It missed our check on the differences between one host's dopants. The array's shape matters. For 147 dopants in two shapes of cell, scaled to one concentration, r²SCAN's change of gap differed by a median of 0.012 eV (28% of it), and for one in ten by over 0.04 eV, or more than its own size. The edges are the host's own, at Γ and at L, and each is the mean of any states that the dopant splits, at one k-point of the cell. Its own states, a split-off one or another valley may lie further into the gap. To that is added the undoped host's change of gap, in r²SCAN, under the strain that would free the doped cell."], "members": [{"member": "0.781% of the Ge sites (3.4×10²⁰ cm⁻³)", "note": "In HSE06, r²SCAN and TASK other states lie between the host's edges, so the cell's own gap is narrower. In HSE06, r²SCAN and TASK the undoped host has a valley further into the gap than the edge that is followed.", "HSE06": -0.039, "r²SCAN": -0.039, "TASK": -0.044, "LAK": -0.044}, {"member": "1.56% of the Ge sites (6.8×10²⁰ cm⁻³)", "note": "In HSE06, r²SCAN and TASK other states lie between the host's edges, so the cell's own gap is narrower. In HSE06, r²SCAN and TASK the undoped host has a valley further into the gap than the edge that is followed.", "HSE06": -0.072, "r²SCAN": -0.072, "TASK": -0.082, "LAK": -0.083}, {"member": "3.12% of the Ge sites (1.4×10²¹ cm⁻³)", "note": "In r²SCAN and TASK other states lie between the host's edges, so the cell's own gap is narrower. In HSE06, r²SCAN and TASK the undoped host has a valley further into the gap than the edge that is followed.", "HSE06": -0.144, "r²SCAN": -0.143, "TASK": -0.165, "LAK": -0.164}], "agreement": {"margin": 0.01, "all methods": {"on_each_member's_sign": {"agree": 3, "disagree": 0}, "on_each_pair's_order": {"agree": 3, "disagree": 0}}, "r²SCAN against HSE06": {"on_each_member's_sign": {"agree": 3, "disagree": 0}, "on_each_pair's_order": {"agree": 3, "disagree": 0}, "mean_difference": 0.000333, "mean_absolute_difference_as_percent_of_the_mean_size": 0.4, "mean_absolute_difference_in_changes_between_members_as_percent_of_their_mean_size": 1.0}, "TASK against HSE06": {"on_each_member's_sign": {"agree": 3, "disagree": 0}, "on_each_pair's_order": {"agree": 3, "disagree": 0}, "mean_difference": -0.012, "mean_absolute_difference_as_percent_of_the_mean_size": 14.1, "mean_absolute_difference_in_changes_between_members_as_percent_of_their_mean_size": 15.2}, "LAK against HSE06": {"on_each_member's_sign": {"agree": 3, "disagree": 0}, "on_each_pair's_order": {"agree": 3, "disagree": 0}, "mean_difference": -0.012, "mean_absolute_difference_as_percent_of_the_mean_size": 14.1, "mean_absolute_difference_in_changes_between_members_as_percent_of_their_mean_size": 14.3}}}, {"quantity": "the lattice's mean linear strain over the dopants' density, in Å³", "methods_and_checks": ["r²SCAN in VASP 6.6.1 (our patched build): the stress of an ordered supercell, relaxed at the undoped lattice, over the host's stiffness. Against measured lattices, for 17 dopants in Si, Ge, diamond, GaAs, GaSb and two oxides, the median error in the strain over the dopants' density was 0.25 Å³, or 9%, with every sign right, which passed our check. In those oxides, Nb's in SrTiO₃ was 1% too large, and Sn's in In₂O₃ 37% too small. It has no layered host."], "members": [{"member": "0.781% of the Ge sites (3.4×10²⁰ cm⁻³)", "note": "In HSE06, r²SCAN and TASK other states lie between the host's edges, so the cell's own gap is narrower. In HSE06, r²SCAN and TASK the undoped host has a valley further into the gap than the edge that is followed.", "r²SCAN": 5.08}, {"member": "1.56% of the Ge sites (6.8×10²⁰ cm⁻³)", "note": "In HSE06, r²SCAN and TASK other states lie between the host's edges, so the cell's own gap is narrower. In HSE06, r²SCAN and TASK the undoped host has a valley further into the gap than the edge that is followed.", "r²SCAN": 5.09}, {"member": "3.12% of the Ge sites (1.4×10²¹ cm⁻³)", "note": "In r²SCAN and TASK other states lie between the host's edges, so the cell's own gap is narrower. In HSE06, r²SCAN and TASK the undoped host has a valley further into the gap than the edge that is followed.", "r²SCAN": 5.07}]}]}